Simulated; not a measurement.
{"material": "amorphous SiO₂/largely crystalline HfO₂ with an oxide layer of 75% Ta and 25% Cs", "family": "dipole layers between amorphous silica and largely crystalline hafnia", "design": {"dopant": "Ta", "codopant": "Cs", "share": 25}, "added_cations_1e14_per_cm2": {"Cs": 1.81, "Ta": 5.44}, "method": "Learned potentials made this structure. NEP89 quenched the two films, and PET-MAD relaxed them, and then, with every mass set to 25 u, melted the middle of the stack at 5000 K, held it at 3200 K for 4.5 ps, cooled it to 1400 K in 9 ps and then to 100 K, and relaxed it. r²SCAN at 500 eV (PAW, Γ point, dipole correction) then relaxed it for up to 12 steps, towards 0.12 eV/Å. Atoms tagged 0 stayed where the potentials put them, and those tagged 2 moved as one body. The undoped stacks' and crystalline oxides' values were calculated beforehand in the DFT code, with the same PAW files. A threshold shift is the vacuum step of a blank, which is the same stack with a layer of HfO₂, less this stack's.", "check_against_measurements": "This method missed its check: for six elements, differences between mean shifts were 0.32 V off, where 0.25 was allowed and predicting no change gives 0.44. That supports a large change's direction, and not its size. The other quantities are unchecked. No measured shift was compared for Cs.", "limits": "There is no silicon channel, gate metal or fixed charge, and the layer was put at the interface by hand. The potentials have no explicit long-range electrostatics. PET-MAD's energies favour large dipoles more than r²SCAN's do, so it probably exaggerates differences between layers. The slab's free faces can set its gap. The melt's height is fixed by an assumed volume for each oxide, which the added thickness mostly repeats.", "note": "This is one small glass. Its step scatters from glass to glass by 0.6 to 1.2 V, depending on the layer, so only the mean of many is a prediction. A state's shares are as the DFT code divides it among the atoms, and another division would give other shares.", "zero_of_the_shifts": "The blank only adds HfO₂ to HfO₂, which should shift nothing, yet its vacuum step lies 0.26 ± 0.05 V from that of the stack with no layer, for an unknown cause. So the zero of these shifts is unsure by about that much, and those from the blank were mostly more negative than the measured ones.", "threshold_shift_of_all_cells_V": {"mean": -0.837, "standard_error": 0.093, "cells": 128, "mean_from_the_stack_with_no_layer": -0.572}, "r2SCAN": {"vacuum_step_hafnia_less_silica_eV": -0.311, "slab_gap_eV": 3.82, "highest_filled_state_shares": {"Si": 0.0, "O": 0.96, "Hf": 0.04, "Cs": 0.0, "Ta": 0.0}, "lowest_empty_state_shares": {"Si": 0.01, "O": 0.36, "Hf": 0.03, "Cs": 0.0, "Ta": 0.6}, "threshold_shift_V": -1.315, "largest_force_left_eV_per_angstrom": 0.138, "dopants": {"Cs": {"effective_coordination_number": 8.76, "oxygen_bond_angstrom": 3.218, "share_of_its_oxygens_on_Si": 0.5, "share_of_its_oxygens_on_Hf": 0.35}, "Ta": {"effective_coordination_number": 5.02, "oxygen_bond_angstrom": 1.933, "share_of_its_oxygens_on_Si": 0.26, "share_of_its_oxygens_on_Hf": 0.43}}, "Si_O_Si_bridges": 45, "oxygens_on_one_Si": 6, "O_O_bonds": 0}, "structure_from_the_learned_potentials": {"cell_angstrom": [10.5, 10.5, 30.0], "elements": "Si Si O O Si O O Si O Si Si Si O O O O Si Si O O O O Si O O O O O Si O Si O O O O O Si O Si O Si O O O O O O O O O Si O Si Si Si Si O Si O O O O O Si Si O O O O O O Si O O O O O O Hf O O O O O Hf O O Hf O Hf O O Hf O O O Hf Hf O Hf Hf O O Hf O O O O Hf Hf O Hf Hf Hf O O O O Hf O O O O O O O Hf O Hf Hf O O Hf O O O O Hf Hf Hf O Hf O O O Cs Ta O O O O O Cs Ta O O O O O O O O Ta Ta O Ta O Ta", "tags": "100111101110010111010010101001011010100111000111111010001110000100111010112212212112222221111121121222211212222121211112221111112122212121211122111111111111111111111111", "positions_angstrom": [[7.09, 4.522, 12.973], [10.06, 7.42, 6.336], [2.42, 7.739, 7.474], [3.606, 8.161, 9.82], [0.232, 10.027, 14.594], [0.583, 3.541, 9.411], [6.191, 5.819, 9.897], [6.4, 3.985, 6.882], [5.817, 10.188, 10.737], [2.651, 1.825, 11.914], [8.357, 2.572, 11.409], [7.18, 6.887, 6.03], [9.618, 8.591, 7.388], [4.229, 1.479, 11.719], [2.889, 2.609, 8.398], [0.673, 9.45, 10.14], [0.568, 3.64, 11.021], [7.544, 5.009, 9.498], [6.654, 5.325, 5.94], [0.1, 5.118, 11.518], [2.307, 5.9, 5.679], [6.117, 7.909, 5.299], [5.018, 5.348, 10.922], [0.992, 3.598, 6.872], [4.124, 4.332, 10.039], [8.722, 7.001, 5.47], [9.816, 7.632, 11.634], [6.251, 1.048, 8.446], [8.091, 9.01, 7.752], [5.717, 4.538, 12.121], [3.432, 8.661, 8.324], [2.001, 0.941, 10.696], [2.397, 1.589, 13.483], [0.709, 1.144, 8.32], [7.834, 3.762, 10.471], [4.889, 4.062, 7.452], [9.324, 6.123, 11.36], [2.571, 5.163, 8.153], [4.986, 8.916, 5.924], [1.894, 7.829, 11.836], [1.547, 0.132, 9.356], [0.295, 9.62, 12.972], [0.806, 8.001, 5.432], [0.138, 6.085, 7.097], [6.625, 2.439, 6.301], [5.769, 0.27, 13.439], [7.849, 1.216, 10.726], [8.194, 5.666, 12.49], [9.966, 2.556, 11.542], [8.752, 6.039, 9.839], [3.45, 7.962, 11.405], [2.778, 10.134, 8.317], [0.536, 8.722, 11.628], [1.266, 2.675, 8.207], [3.678, 4.028, 8.518], [6.469, 0.862, 6.821], [4.222, 6.559, 11.65], [4.968, 0.064, 12.061], [7.752, 3.02, 12.861], [7.447, 4.266, 8.081], [7.717, 10.283, 6.765], [4.834, 8.659, 7.53], [3.55, 8.438, 5.237], [6.931, 0.296, 9.756], [1.484, 5.181, 6.927], [7.299, 7.582, 7.515], [2.031, 3.317, 11.634], [7.85, 9.557, 9.246], [6.946, 9.221, 15.256], [5.354, 0.035, 5.896], [4.005, 9.247, 12.223], [2.321, 7.546, 5.859], [5.462, 9.499, 19.172], [4.28, 8.281, 16.739], [3.649, 4.276, 24.712], [6.094, 7.77, 24.759], [7.864, 2.494, 19.132], [6.414, 6.018, 22.947], [7.53, 0.77, 23.227], [2.513, 4.381, 21.123], [3.693, 6.015, 22.751], [10.376, 0.787, 20.848], [5.109, 7.714, 20.917], [8.947, 9.518, 22.75], [7.531, 4.269, 23.233], [8.901, 7.77, 24.708], [3.648, 0.771, 24.702], [2.282, 7.767, 23.229], [6.089, 0.766, 24.752], [0.511, 7.596, 18.653], [8.051, 9.484, 19.011], [1.145, 3.608, 15.636], [9.322, 9.518, 20.627], [7.785, 4.165, 21.108], [8.895, 0.772, 24.704], [3.778, 2.87, 15.585], [1.361, 0.867, 19.323], [10.195, 6.018, 24.336], [10.243, 7.655, 20.575], [2.282, 4.269, 23.233], [4.947, 9.516, 24.331], [6.412, 2.52, 22.945], [1.167, 9.519, 22.949], [6.562, 4.092, 19.347], [0.103, 2.54, 19.031], [6.093, 4.265, 24.763], [7.577, 5.908, 19.294], [8.941, 2.523, 22.751], [4.944, 6.017, 24.339], [2.279, 0.77, 23.232], [3.692, 2.526, 22.752], [9.098, 5.911, 20.635], [7.534, 7.768, 23.233], [4.006, 2.489, 20.618], [1.163, 6.018, 22.942], [1.916, 0.939, 17.013], [5.084, 0.733, 20.916], [2.586, 7.798, 20.996], [9.21, 2.475, 20.647], [8.899, 4.276, 24.709], [3.695, 9.516, 22.746], [1.162, 2.519, 22.942], [7.818, 0.709, 21.034], [7.823, 7.818, 21.09], [2.547, 5.797, 18.868], [4.971, 6.434, 18.787], [1.244, 4.199, 19.534], [6.943, 7.766, 17.382], [10.194, 9.518, 24.338], [3.794, 6.14, 20.644], [0.844, 7.766, 24.759], [0.838, 0.77, 24.76], [4.944, 2.519, 24.338], [10.386, 5.657, 18.927], [0.842, 4.266, 24.759], [10.32, 4.217, 20.984], [3.651, 7.769, 24.701], [3.959, 9.487, 20.609], [10.193, 2.519, 24.336], [6.588, 7.783, 19.428], [4.202, 0.115, 15.909], [6.556, 0.724, 19.371], [6.418, 9.517, 22.939], [8.941, 6.02, 22.75], [5.36, 2.352, 19.073], [8.975, 2.908, 16.409], [1.98, 2.077, 15.347], [1.63, 9.405, 15.276], [0.288, 1.113, 14.85], [7.041, 0.332, 17.136], [4.096, 5.452, 16.047], [1.998, 7.707, 17.24], [0.297, 6.43, 14.792], [3.708, 6.626, 17.393], [9.46, 9.434, 15.375], [6.193, 4.204, 17.319], [6.59, 4.753, 14.493], [2.885, 9.851, 18.753], [0.283, 9.623, 19.038], [5.015, 4.365, 20.622], [9.582, 7.86, 17.4], [2.546, 0.711, 21.017], [2.8, 9.607, 16.805], [8.106, 9.072, 16.871], [6.318, 2.199, 15.362], [5.389, 3.855, 15.725], [2.595, 2.618, 19.208], [5.974, 0.306, 15.362]]}, "structure_after_r2SCAN": {"cell_angstrom": [10.5, 10.5, 30.0], "elements": "Si Si O O Si O O Si O Si Si Si O O O O Si Si O O O O Si O O O O O Si O Si O O O O O Si O Si O Si O O O O O O O O O Si O Si Si Si Si O Si O O O O O Si Si O O O O O O Si O O O O O O Hf O O O O O Hf O O Hf O Hf O O Hf O O O Hf Hf O Hf Hf O O Hf O O O O Hf Hf O Hf Hf Hf O O O O Hf O O O O O O O Hf O Hf Hf O O Hf O O O O Hf Hf Hf O Hf O O O Cs Ta O O O O O Cs Ta O O O O O O O O Ta Ta O Ta O Ta", "tags": "100111101110010111010010101001011010100111000111111010001110000100111010112212212112222221111121121222211212222121211112221111112122212121211122111111111111111111111111", "positions_angstrom": [[7.162, 4.378, 12.945], [10.06, 7.42, 6.336], [2.42, 7.739, 7.474], [3.654, 8.068, 9.774], [0.482, 9.579, 14.463], [0.605, 3.551, 9.404], [6.252, 5.746, 9.947], [6.4, 3.985, 6.882], [5.662, 10.149, 10.578], [2.624, 1.72, 11.959], [8.418, 2.449, 11.338], [7.18, 6.887, 6.03], [9.618, 8.591, 7.388], [4.212, 1.362, 11.904], [2.889, 2.609, 8.398], [0.703, 9.378, 10.05], [0.596, 3.548, 11.012], [7.591, 4.943, 9.511], [6.654, 5.325, 5.94], [0.089, 5.0, 11.547], [2.307, 5.9, 5.679], [6.117, 7.909, 5.299], [5.068, 5.262, 10.944], [0.992, 3.598, 6.872], [4.144, 4.294, 10.037], [8.722, 7.001, 5.47], [9.839, 7.547, 11.581], [6.251, 1.048, 8.446], [8.091, 9.01, 7.752], [5.763, 4.415, 12.121], [3.432, 8.661, 8.324], [2.04, 0.89, 10.671], [2.191, 1.492, 13.471], [0.709, 1.144, 8.32], [7.919, 3.65, 10.403], [4.889, 4.062, 7.452], [9.338, 6.039, 11.356], [2.571, 5.163, 8.153], [4.986, 8.916, 5.924], [1.896, 7.641, 11.684], [1.546, 0.115, 9.337], [0.448, 9.551, 12.802], [0.806, 8.001, 5.432], [0.138, 6.085, 7.097], [6.625, 2.439, 6.301], [6.003, -0.105, 13.215], [7.811, 1.108, 10.726], [8.197, 5.572, 12.455], [10.03, 2.396, 11.448], [8.809, 5.958, 9.82], [3.464, 7.846, 11.348], [2.778, 10.134, 8.317], [0.58, 8.601, 11.509], [1.266, 2.675, 8.207], [3.678, 4.028, 8.518], [6.469, 0.862, 6.821], [4.259, 6.47, 11.659], [4.964, -0.086, 12.014], [7.864, 2.905, 12.784], [7.447, 4.266, 8.081], [7.717, 10.283, 6.765], [4.834, 8.659, 7.53], [3.55, 8.438, 5.237], [6.878, 0.24, 9.736], [1.484, 5.181, 6.927], [7.299, 7.582, 7.515], [2.056, 3.244, 11.641], [7.827, 9.519, 9.245], [7.278, 8.577, 14.85], [5.354, 0.035, 5.896], [3.943, 9.145, 12.175], [2.321, 7.546, 5.859], [5.805, 8.601, 18.759], [4.559, 7.426, 16.222], [3.968, 3.364, 24.273], [6.413, 6.859, 24.321], [8.177, 1.617, 18.712], [6.733, 5.107, 22.509], [7.85, -0.141, 22.789], [2.786, 3.514, 20.63], [4.012, 5.104, 22.312], [10.694, -0.139, 20.465], [5.438, 6.798, 20.504], [9.267, 8.606, 22.312], [7.851, 3.358, 22.795], [9.221, 6.859, 24.27], [3.967, -0.14, 24.264], [2.602, 6.856, 22.79], [6.408, -0.146, 24.314], [0.82, 6.652, 18.213], [8.387, 8.567, 18.572], [1.561, 2.99, 16.286], [9.653, 8.588, 20.206], [8.109, 3.263, 20.696], [9.215, -0.139, 24.265], [4.038, 2.026, 15.37], [1.664, -0.059, 18.966], [10.515, 5.106, 23.898], [10.563, 6.715, 20.127], [2.602, 3.358, 22.795], [5.266, 8.605, 23.892], [6.732, 1.609, 22.506], [1.487, 8.607, 22.511], [6.855, 3.173, 19.022], [0.406, 1.578, 18.611], [6.412, 3.354, 24.324], [7.849, 4.994, 18.859], [9.26, 1.612, 22.312], [5.264, 5.105, 23.9], [2.598, -0.141, 22.793], [4.011, 1.615, 22.314], [9.404, 4.993, 20.186], [7.853, 6.856, 22.794], [4.3, 1.589, 20.202], [1.483, 5.106, 22.503], [2.291, 0.117, 16.814], [5.406, -0.167, 20.506], [2.901, 6.915, 20.581], [9.542, 1.558, 20.212], [9.219, 3.364, 24.27], [4.015, 8.604, 22.308], [1.482, 1.607, 22.503], [8.153, -0.213, 20.598], [8.144, 6.918, 20.636], [2.726, 5.055, 18.418], [5.188, 5.64, 18.357], [1.532, 3.286, 18.981], [7.229, 6.912, 16.905], [10.514, 8.606, 23.9], [4.054, 5.256, 20.207], [1.163, 6.855, 24.32], [1.158, -0.141, 24.322], [5.264, 1.607, 23.899], [10.606, 4.741, 18.445], [1.162, 3.355, 24.32], [10.639, 3.308, 20.483], [3.971, 6.858, 24.263], [4.315, 8.576, 20.206], [10.513, 1.608, 23.897], [6.885, 6.868, 18.99], [4.609, -0.646, 15.696], [6.878, -0.161, 18.978], [6.738, 8.606, 22.501], [9.261, 5.109, 22.312], [5.675, 1.457, 18.684], [9.199, 2.919, 16.124], [2.168, 1.516, 15.467], [1.946, 8.898, 14.9], [0.435, 0.598, 15.017], [7.373, -0.464, 16.836], [4.172, 4.635, 15.586], [2.272, 6.961, 16.763], [1.128, 5.797, 14.3], [3.948, 5.82, 16.958], [9.798, 8.736, 15.109], [6.237, 3.508, 17.092], [6.726, 4.389, 14.482], [3.237, 8.936, 18.37], [0.617, 8.688, 18.644], [5.3, 3.482, 20.229], [9.88, 6.958, 16.955], [2.88, -0.193, 20.612], [3.158, 8.806, 16.437], [8.418, 8.224, 16.51], [6.691, 1.595, 15.154], [5.596, 3.125, 15.467], [2.909, 1.708, 18.803], [6.348, -0.347, 15.122]]}, "run_times": ["melt and quench of 2 cells with the learned potential PET-MAD, 64 runs (168 atoms): 2,110 to 6,771 s each on 4 vCPUs (AMD EPYC, Intel Xeon).", "r²SCAN relaxation, 128 runs (168 atoms): 144 to 1,174 s each on 16 vCPUs (AMD EPYC, Intel Xeon).", "HSE06 single point, 4 runs (168 atoms): 467 to 1,101 s each on 16 vCPUs (AMD EPYC)."]}